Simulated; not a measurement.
{"defect": "interstitial O", "place": "6.0 Å into the In₀.₅Ga₀.₅As from interface 2, the lower cation-terminated (001) face of In₀.₅Ga₀.₅As under Al₂O₃", "stack": "Al₂O₃ on cation-terminated In₀.₅Ga₀.₅As(001)", "series": ["interstitial O in a stack of Al₂O₃ on cation-terminated In₀.₅Ga₀.₅As(001), by its depth at interface 2, the lower cation-terminated (001) face of In₀.₅Ga₀.₅As under Al₂O₃"], "model": "The clean cell has 262 atoms and is 11.8 × 11.7 Å in the plane. It repeats 19 Å of In₀.₅Ga₀.₅As and 13 Å of amorphous Al₂O₃, with no vacuum. The cell is a periodic stack of 19 Å of In₀.₅Ga₀.₅As(001), at its own r²SCAN lattice in the plane, and 13 Å of amorphous Al₂O₃, of about 3.2 g/cm³. The alloy is ordered, with In and Ga in alternate planes that are normal to the interface. The channel's two faces have 19 In–O, 14 Ga–O and 2 Ga–H bonds. The film has just enough oxygen to close every shell. The learned potentials NEP89 and PET-MAD melted the film and cooled it over about 140 ps, with restraints that kept the faces' chosen bonds, the layers and a small dipole, and kept it from crystallising. It was chosen from several such quenches for a clean gap and a weak field in the channel, in r²SCAN. r²SCAN made and undid 12 defects in it, to let it settle, and relaxed its atoms and its period. A real interface has many local structures, and this is only one model. The disorder of so small a cell leaves a built-in field of about 0.5 V/nm in the film, in HSE06, which shifts its levels with depth.", "method": "Plane-wave PAW DFT in our DFT code, with waves that fade out about a cutoff of 510 eV and end at 561, the one k-point (¼, ¼, ¼) and 0.01 eV of Gaussian smearing. The meta-GGA r²SCAN and the screened hybrid HSE06 each relaxed all the atoms, at a fixed lattice. The learned potential PET-MAD, which knows no charge, relaxed 78 starts near this site and proposed 32 forms. Rough neutral single points, and then the relaxed states' orbitals, suggested which charges could be stable with the Fermi level between about -0.2 and 1.2 eV on HSE06's scale below. No charge past ±4 was tried, nor past ±2 in a cell that differs from the clean one only by an O atom or an added H. r²SCAN relaxed the likeliest forms, and some that were built by rule, with the charge +2, +1, 0, −1 or −2. In each charge that it held, it also relaxed any new form among the lowest two that another learned potential found from those forms and 32 or more distortions. That search had two rounds, whose starts and forms are counted together, repeats included. The second had more and other distortions, and handed up to twice as many forms to r²SCAN. HSE06 relaxed the lowest of them and further starts, with the charge +2, +1, 0, −1 or −2. Each charge's lowest state was then solved again, in every functional, with a free spin and a search for lower electronic states. A charge counts only if it stays at the defect. Its periodic images are removed by this study's own solution of Komsa and Pasquarello's model, with a Gaussian charge and a fitted dipole between layers of calculated permittivity, lined up at the far atoms. As a check, HSE06 relaxed each state again in a cell of twice the area, without that search. A layer's band edges are calculated apart, in the same functional on a k-mesh, and lined up by the potential at its inner atoms. They are the bulk material's, and lack a thin layer's confinement, though a monolayer's are those of the lone sheet. A crystal's have r²SCAN's shift from spin–orbit coupling, which nothing else has, and a glass's lie in the tails of its bands. No energy has vibrations or temperature.", "known_errors": "Against 10 measured levels of dangling bonds at Si and SiC under SiO₂, HSE06 was 0.58 eV off on average (28% of the gap). That failed our check, as it did no better between like cases than predicting no change. On Si its +1/0 levels were on average 0.31 eV too low (28%), and its 0/−1 levels 0.13 eV too high (12%). On SiC those of a C adatom over a second-layer C, which may not be the measured centre, were 2.01 eV too high (62%). Against 46 measured levels of main-group defects in bulk crystals, placed in the middle of such stacks' channels, HSE06 gave a value for 43, and was 0.13 eV off on average (7% of the gap). That missed our marks, but beat predicting no change between like cases. Against 24 measured levels of transition metals placed likewise, HSE06 was 0.18 eV off on average (13% of the gap). That passed our check. Against 9 measured levels in insulators, which are less surely assigned, HSE06 gave a value for 7, and was 0.54 eV off on average (8% of the insulator's calculated gap), mostly too low. That missed our marks, but beat predicting no change between like cases. Against 36 measured valence offsets at insulators, HSE06 was 0.73 eV off on average (36% of their size), mostly too low. That missed our marks, but beat predicting no change between like cases. HSE06's isotropic hyperfine couplings were a median of 22% from 9 measured ones. That missed our marks, but beat predicting no change between like cases. This stack's HSE06 barrier for holes from In₀.₅Ga₀.₅As into amorphous Al₂O₃, as a mean over its interfaces, is 0.50 eV (19%) under one laboratory's measurement. This stack's HSE06 barrier for electrons from the valence edge of In₀.₅Ga₀.₅As into amorphous Al₂O₃, as a mean over its interfaces, is 0.08 eV (2%) under the median of 2 laboratories' measurements. A 4×4 k-mesh moved r²SCAN's formation energies of seven defects by up to 0.03 eV (about 1%) in a stack on Si that is 12 Å wide, and a Si vacancy's by 0.18 eV (about 5%) in one of 11 Å. The search for forms had one round unless the method says two, and it can miss a lower one, above all in a glass. After one round, a harder search put some charge over 0.1 eV lower in r²SCAN in 18 of 70 random defects, by 0.55 eV on average (19% of those formation energies) and up to 1.3. After two, a third round did so in 8 of 50 others, by 0.47 eV on average (23% of those formation energies) and up to 1.0. A state with fewer than two unpaired electrons had our DFT code's light search for lower electronic states, and its standard one lowered none of 180 such states. In 139 defects, VASP's r²SCAN levels on the same structures differed by 0.02 eV on average (0.8% of the first layer's HSE06 gap).", "notes": ["In charge +2 it lies 4.7 Å into the In₀.₅Ga₀.₅As from interface 2, the lower cation-terminated (001) face of In₀.₅Ga₀.₅As under Al₂O₃.", "In charge +1 it lies 2.3 Å into the In₀.₅Ga₀.₅As from interface 2, the lower cation-terminated (001) face of In₀.₅Ga₀.₅As under Al₂O₃.", "In charge −2 it lies 5.0 Å into the In₀.₅Ga₀.₅As from interface 2, the lower cation-terminated (001) face of In₀.₅Ga₀.₅As under Al₂O₃.", "At a level outside the gap of In₀.₅Ga₀.₅As, one of the two charges would in time give its carrier to those bands. It stays at the defect here, since this thin cell's gap is wider or its own atoms hold it."], "conventions": "Edges, levels and orbitals count from each functional's own valence edge of In₀.₅Ga₀.₅As, where that layer comes nearest to the defect. A formation energy has the Fermi level there, and exchanges atoms with O₂ molecules. Atoms keep their numbers in the clean stack. The near atoms' places count from the defect's centre, with z across the layers. Each is at its periodic image nearest that, so a bond may cross the cell's edge. An IAO charge is an atom's charge in our DFT code's intrinsic atomic orbitals. A distortion includes any shift of whole layers against each other, which so small a cell can exaggerate.", "band_edges_eV": {"HSE06": {"In₀.₅Ga₀.₅As": {"valence": 0.0, "conduction": 0.52}, "amorphous Al₂O₃": {"valence": -1.89, "conduction": 3.54}}, "HISS": {"In₀.₅Ga₀.₅As": {"valence": 0.0, "conduction": 0.84}, "amorphous Al₂O₃": {"valence": -2.38, "conduction": 4.13}}, "TASK": {"In₀.₅Ga₀.₅As": {"valence": 0.0, "conduction": 0.83}, "amorphous Al₂O₃": {"valence": -1.41, "conduction": 4.7}}, "r²SCAN": {"In₀.₅Ga₀.₅As": {"valence": 0.0, "conduction": 0.19}, "amorphous Al₂O₃": {"valence": -1.29, "conduction": 3.09}}, "G₀W₀ from HSE06, in the bulk crystal, on HSE06's scale, with no like correction to the defect's levels": {"known_error": "G₀W₀'s edges aren't shown to be better than the hybrids'. It has no vertex terms or vibrations, its gap of Si is 1.41 eV, or 26% over the 1.12 measured at room temperature, and a start from r²SCAN made seven crystals' gaps 6 to 15% narrower.", "In₀.₅Ga₀.₅As": {"valence": -0.53}}}, "lowest held charges as the Fermi level rises through the gap of In₀.₅Ga₀.₅As": {"HSE06": ["+2", "0"], "HISS": ["+2", "0"], "TASK": ["0"], "r²SCAN": ["0"]}, "charge_transition_levels": [{"charges": "+2/+1", "eV": {"HSE06": 0.27, "HISS": 0.37, "TASK": -0.07, "r²SCAN": -0.09}, "against In₀.₅Ga₀.₅As": {"in the gap": ["HSE06", "HISS"], "under the valence edge": ["TASK", "r²SCAN"]}, "in_HSE06": {"both_charges_can_be_the_lowest": false, "mass_weighted_distortion_angstrom_root_u": 25.3, "note": "The two charges differ in their bonds, so the distortion and any relaxation energy include that rebonding, which may have a barrier.", "from the edges of In₀.₅Ga₀.₅As, eV": {"over_valence": 0.27}, "from the edges of amorphous Al₂O₃, eV": {"over_valence": 2.17, "under_conduction": 3.27}, "eV in a cell of twice the area": 0.26}}, {"charges": "+2/0", "eV": {"HSE06": 0.07, "HISS": 0.17, "TASK": -0.16, "r²SCAN": -0.19}, "against In₀.₅Ga₀.₅As": {"in the gap": ["HSE06", "HISS"], "under the valence edge": ["TASK", "r²SCAN"]}, "in_HSE06": {"both_charges_can_be_the_lowest": true, "mass_weighted_distortion_angstrom_root_u": 26.3, "note": "The two charges differ in their bonds, so the distortion and any relaxation energy include that rebonding, which may have a barrier.", "from the edges of In₀.₅Ga₀.₅As, eV": {"over_valence": 0.07, "under_conduction": 0.45}, "from the edges of amorphous Al₂O₃, eV": {"over_valence": 1.96, "under_conduction": 3.48}, "eV in a cell of twice the area": 0.12}}, {"charges": "+1/0", "against In₀.₅Ga₀.₅As": {"under the valence edge": ["HSE06", "HISS", "TASK", "r²SCAN"]}, "in_HSE06": {"both_charges_can_be_the_lowest": false, "mass_weighted_distortion_angstrom_root_u": 20.9, "note": "The two charges differ in their bonds, so the distortion and any relaxation energy include that rebonding, which may have a barrier.", "from the edges of In₀.₅Ga₀.₅As, eV": {"under_conduction": 0.66}, "from the edges of amorphous Al₂O₃, eV": {"over_valence": 1.75, "under_conduction": 3.69}, "at the fixed atoms of charge +1": {"vertical_level_eV": 0.99, "relaxation_energy_eV": 1.14}, "eV in a cell of twice the area": -0.01}}, {"charges": "0/−2", "eV": {"HSE06": 1.08, "HISS": 1.33, "TASK": 0.95, "r²SCAN": 0.76}, "against In₀.₅Ga₀.₅As": {"over the conduction edge": ["HSE06", "HISS", "TASK", "r²SCAN"]}, "in_HSE06": {"both_charges_can_be_the_lowest": true, "mass_weighted_distortion_angstrom_root_u": 16.1, "note": "The two charges differ in their bonds, so the distortion and any relaxation energy include that rebonding, which may have a barrier.", "from the edges of In₀.₅Ga₀.₅As, eV": {"over_valence": 1.08, "under_conduction": -0.56}, "from the edges of amorphous Al₂O₃, eV": {"over_valence": 2.98, "under_conduction": 2.46}, "eV in a cell of twice the area": 1.02}}], "U = E(q+1) + E(q−1) − 2E(q), in eV, by q": {"+1": {"HSE06": -0.42, "HISS": -0.4, "TASK": -0.19, "r²SCAN": -0.21}}, "charge_states": [{"charge": "+2", "in_HSE06": {"net_spin_moment_mu_B": 0, "atoms": [{"atom": "O263", "bonds_angstrom": {"As31": 1.823, "Ga22": 1.977, "In37": 2.227}, "bond_angles_degrees": [102.8, 120.5, 135.3], "iao_charge": -0.76}, {"atom": "In1", "bonds_angstrom": {"O251": 2.062, "O119": 2.063, "O121": 2.119, "As9": 2.577}, "bond_angles_degrees": [85.5, 88.6, 93.5, 107.0, 111.7, 163.4], "iao_charge": 1.02, "iao_charge_in_the_clean_stack": 0.89}, {"atom": "As16", "bonds_angstrom": {"As31": 2.436, "Ga8": 2.473, "Ga22": 2.484, "In19": 2.679}, "bond_angles_degrees": [74.3, 99.8, 105.9, 108.3, 118.4, 132.6], "iao_charge": -0.12, "iao_charge_in_the_clean_stack": -0.22}, {"atom": "Ga22", "bonds_angstrom": {"O263": 1.977, "As30": 2.419, "As13": 2.448, "As16": 2.484}, "bond_angles_degrees": [88.8, 106.8, 108.2, 111.0, 115.6, 121.4], "iao_charge": 0.37, "iao_charge_in_the_clean_stack": 0.12}, {"atom": "As31", "bonds_angstrom": {"O263": 1.823, "As16": 2.436, "Ga40": 2.491, "In23": 2.685}, "bond_angles_degrees": [94.0, 102.8, 108.1, 109.0, 116.4, 122.9], "iao_charge": 0.51, "iao_charge_in_the_clean_stack": -0.17}, {"atom": "In37", "bonds_angstrom": {"O263": 2.227, "As45": 2.588, "As26": 2.591, "As44": 2.654}, "bond_angles_degrees": [98.5, 99.5, 105.9, 109.6, 118.5, 125.5], "iao_charge": 0.47, "iao_charge_in_the_clean_stack": 0.24}], "new_bonds_angstrom": {"As16–As31": 2.44, "Ga22–O263": 1.98, "As31–O263": 1.82, "In37–O263": 2.23, "O165–Al213": 2.1}, "broken_bonds_angstrom": {"In1–As16": 4.34, "Ga22–As31": 2.97, "As31–In37": 3.52}, "largest_move_of_a_host_atom_angstrom": {"within 5 Å": 1.3, "beyond": 0.29}, "near_atoms_angstrom": {"As32": [0.57, -0.5, -1.03], "Ga40": [-0.64, 0.98, 0.56], "As47": [-2.18, -0.32, 1.92], "In35": [2.28, -1.84, 0.43], "As31": [-1.76, 1.99, -1.42], "Ga24": [-0.89, -1.86, -2.56], "As48": [0.59, 2.66, 1.86], "In19": [2.14, 1.15, -2.29], "As46": [0.62, -3.19, 1.92], "Ga56": [-0.75, -1.74, 3.39], "As16": [-0.05, 2.48, -3.09], "As29": [-2.25, -3.26, -1.08], "In39": [-3.77, -1.76, 0.41], "In51": [2.2, 1.21, 3.35], "As43": [3.79, -0.27, 1.87], "O263": [-2.27, 3.74, -1.26], "In23": [-3.87, 0.87, -2.64], "As15": [-2.31, -0.59, -4.13], "Ga8": [-1.01, 1.29, -5.03], "Ga22": [-1.01, 4.68, -2.45], "In37": [-3.71, 4.35, 0.33], "As30": [0.58, 5.81, -1.02], "As44": [-5.22, 2.7, 1.76], "As45": [-2.1, 5.63, 1.89], "O119": [3.86, 2.38, -6.01], "As13": [-2.2, -5.88, -4.23], "As9": [3.69, 5.5, -3.94], "In1": [2.78, 4.13, -5.93], "As26": [-5.35, 5.71, -1.14], "O251": [1.58, 3.41, -7.44], "O121": [3.45, 5.54, -7.37]}}, "change of HSE06's formation energy in a cell of twice the area, eV": 0.0, "higher_forms_without_the_electronic_search": {"r²SCAN": [{"eV_higher": 0.98, "net_spin_moment_mu_B": 0, "new_bonds_angstrom": {"As16–As31": 2.51, "In23–O263": 2.16, "As31–O263": 1.82, "In37–O263": 2.27}, "broken_bonds_angstrom": {"In1–As16": 4.1, "In23–As31": 3.51, "As31–In37": 3.17}}]}}, {"charge": "+1", "in_HSE06": {"net_spin_moment_mu_B": 1, "atoms": [{"atom": "O263", "bonds_angstrom": {"As16": 1.8, "Ga8": 1.939, "In19": 2.207}, "bond_angles_degrees": [108.1, 111.5, 138.4], "iao_charge": -0.75}, {"atom": "As16", "bonds_angstrom": {"O263": 1.8, "Ga22": 2.451, "In1": 2.788}, "bond_angles_degrees": [100.0, 113.1, 146.9], "iao_charge": 0.43, "iao_charge_in_the_clean_stack": -0.22}, {"atom": "Ga8", "bonds_angstrom": {"O128": 1.81, "O120": 1.86, "O263": 1.939, "As15": 2.41}, "bond_angles_degrees": [95.6, 103.3, 106.3, 114.1, 115.7, 120.4], "iao_charge": 0.89, "iao_charge_in_the_clean_stack": 0.67}, {"atom": "In19", "bonds_angstrom": {"O263": 2.207, "As32": 2.575, "As11": 2.612, "As27": 2.645}, "bond_angles_degrees": [92.1, 107.4, 108.5, 114.7, 115.3, 118.2], "iao_charge": 0.47, "iao_charge_in_the_clean_stack": 0.24}], "new_bonds_angstrom": {"Ga8–O263": 1.94, "As16–O263": 1.8, "In19–O263": 2.21}, "broken_bonds_angstrom": {"Ga8–As16": 3.09, "As16–In19": 3.25}, "largest_move_of_a_host_atom_angstrom": {"within 5 Å": 0.64, "beyond": 0.15}, "hirshfeld_spins": {"As16": 0.66}, "hyperfine_couplings_MHz": [{"atom": "As16", "isotope": "As-75", "isotropic": 76.3, "principal_values": [-180.9, -164.1, 573.8]}, {"atom": "In1", "isotope": "In-115", "isotropic": 70.1, "principal_values": [63.8, 70.5, 75.9]}, {"atom": "As13", "isotope": "As-75", "isotropic": 52.1, "principal_values": [42.4, 43.7, 70.2]}, {"atom": "O263", "isotope": "O-17", "isotropic": -14.5, "principal_values": [-37.6, -4.2, -1.6]}], "localised_orbitals": [{"eV": 0.96, "spin": "down", "filling": 0.0, "share_on_the_near_atoms": 0.71, "largest_shares": {"As16": 0.5}}], "included_correction_for_periodic_images_eV": 0.05, "near_atoms_angstrom": {"As32": [0.47, -0.36, -1.04], "Ga40": [-0.81, 1.25, 0.38], "In35": [2.18, -1.75, 0.39], "As47": [-2.2, -0.19, 1.84], "Ga24": [-0.91, -1.84, -2.51], "As48": [0.54, 2.71, 1.85], "In19": [2.12, 0.99, -2.48], "As31": [-2.11, 2.71, -1.17], "As46": [0.54, -3.14, 1.89], "Ga56": [-0.81, -1.65, 3.32], "As29": [-2.3, -3.24, -1.07], "In51": [2.12, 1.25, 3.33], "As43": [3.72, -0.23, 1.86], "O263": [0.49, 1.81, -3.73], "In39": [-3.81, -1.7, 0.42], "As15": [-2.34, -0.49, -3.98], "In23": [-3.78, 1.13, -2.45], "As27": [3.63, 2.69, -1.13], "Ga8": [-0.87, 1.16, -4.94], "Ga22": [-0.9, 4.5, -2.45], "As16": [0.8, 3.57, -3.96], "As11": [3.66, -0.43, -4.04], "O128": [0.27, -6.01], "O120": [-1.68, 2.72, -5.55], "In1": [2.81, 4.1, -5.82]}}, "change of HSE06's formation energy in a cell of twice the area, eV": -0.02, "higher_forms_without_the_electronic_search": {"r²SCAN": [{"eV_higher": 0.24, "net_spin_moment_mu_B": 1, "new_bonds_angstrom": {"In1–Ga22": 2.71, "Ga8–O263": 1.88, "As13–As16": 2.58, "As16–As30": 2.47, "As16–As31": 2.7, "In19–O263": 2.1, "Ga22–O120": 2.1, "Ga22–O263": 1.9}, "broken_bonds_angstrom": {"In1–As16": 4.87, "In5–O120": 2.54, "Ga8–As16": 4.18, "As13–Ga22": 3.5, "As16–In19": 4.62, "Ga22–As30": 4.02, "Ga22–As31": 4.3, "O165–Al213": 2.62}}, {"net_spin_moment_mu_B": 1, "new_bonds_angstrom": {"Ga8–O263": 1.99, "As16–O263": 1.82, "Ga22–O263": 1.97}, "broken_bonds_angstrom": {"Ga8–As16": 3.16, "As16–Ga22": 3.01}}, {"eV_higher": 0.54, "net_spin_moment_mu_B": 1, "new_bonds_angstrom": {"Ga22–O263": 1.99, "As31–O263": 1.83, "In37–O263": 2.23}, "broken_bonds_angstrom": {"Ga22–As31": 2.92, "As31–In37": 3.45}}]}}, {"charge": "0", "in_HSE06": {"net_spin_moment_mu_B": 0, "atoms": [{"atom": "O263", "bonds_angstrom": {"As32": 1.751, "Ga40": 1.816}, "bond_angles_degrees": [142.1], "iao_charge": -0.82}, {"atom": "As32", "bonds_angstrom": {"O263": 1.751, "Ga24": 2.485, "In35": 2.602, "In19": 2.625}, "bond_angles_degrees": [86.4, 103.7, 109.3, 112.1, 118.1, 121.3], "iao_charge": 0.4, "iao_charge_in_the_clean_stack": -0.17}, {"atom": "Ga40", "bonds_angstrom": {"O263": 1.816, "As48": 2.455, "As31": 2.46, "As47": 2.473}, "bond_angles_degrees": [88.1, 107.7, 111.6, 113.5, 114.7, 118.7], "iao_charge": 0.39, "iao_charge_in_the_clean_stack": 0.11}], "new_bonds_angstrom": {"As32–O263": 1.75, "Ga40–O263": 1.82}, "broken_bonds_angstrom": {"As32–Ga40": 3.37}, "largest_move_of_a_host_atom_angstrom": {"within 5 Å": 0.52, "beyond": 0.17}, "included_correction_for_periodic_images_eV": 0.0, "near_atoms_angstrom": {"O263": [0.0, 0.0, 0.0], "As32": [0.88, -0.58, -1.39], "Ga40": [-0.95, 1.43, 0.6], "As47": [-2.28, 1.97], "In35": [2.39, -1.86, 0.3], "Ga24": [-0.81, -1.88, -2.67], "As48": [0.57, 2.83, 1.92], "As31": [-2.08, 2.72, -1.16], "As46": [0.6, -3.08, 1.81], "In19": [2.29, 1.32, -2.54], "Ga56": [-0.78, -1.61, 3.29], "As29": [-2.19, -3.18], "In39": [-3.73, -1.67, 0.4], "In51": [2.14, 1.26, 3.3], "As43": [3.75, -0.23, 1.85], "In23": [-3.7, 1.1, -2.48], "As15": [-2.19, -0.39, -4.05]}}, "change of HSE06's formation energy in a cell of twice the area, eV": 0.11, "higher_forms_without_the_electronic_search": {"r²SCAN": [{"net_spin_moment_mu_B": 0, "new_bonds_angstrom": {"Ga22–O263": 1.83, "As31–O263": 1.78}, "broken_bonds_angstrom": {"Ga22–As31": 3.36}}, {"net_spin_moment_mu_B": 0, "new_bonds_angstrom": {"Ga24–O263": 1.83, "As32–O263": 1.78}, "broken_bonds_angstrom": {"Ga24–As32": 3.37}}, {"eV_higher": 0.21, "net_spin_moment_mu_B": 0, "new_bonds_angstrom": {"Ga8–O263": 1.82, "As16–O263": 1.81}, "broken_bonds_angstrom": {"Ga8–As16": 3.13}}, {"net_spin_moment_mu_B": 0, "new_bonds_angstrom": {"In23–O263": 2.05, "As31–O263": 1.75}, "broken_bonds_angstrom": {"In23–As31": 3.46}}]}}, {"charge": "−2", "in_HSE06": {"net_spin_moment_mu_B": 0, "atoms": [{"atom": "O263", "bonds_angstrom": {"Ga24": 1.953, "Ga40": 1.961, "In23": 2.278, "In39": 2.34}, "bond_angles_degrees": [106.8, 107.6, 108.6, 109.5, 112.0, 112.2], "iao_charge": -0.83}, {"atom": "As14", "bonds_angstrom": {"Ga6": 2.452, "In3": 2.604, "In17": 2.634}, "bond_angles_degrees": [104.3, 106.0, 109.4], "iao_charge": -0.29, "iao_charge_in_the_clean_stack": -0.2}, {"atom": "Ga24", "bonds_angstrom": {"O263": 1.953, "As15": 2.453, "As29": 2.457, "As32": 2.48}, "bond_angles_degrees": [84.8, 88.8, 89.5, 119.2, 119.5, 120.9], "iao_charge": 0.3, "iao_charge_in_the_clean_stack": 0.09}, {"atom": "Ga40", "bonds_angstrom": {"O263": 1.961, "As32": 2.462, "As31": 2.494, "As47": 2.507}, "bond_angles_degrees": [84.6, 85.2, 85.6, 116.1, 116.5, 125.3], "iao_charge": 0.3, "iao_charge_in_the_clean_stack": 0.11}, {"atom": "As48", "bonds_angstrom": {"Ga54": 2.448, "In51": 2.595, "In33": 2.615}, "bond_angles_degrees": [101.0, 104.5, 104.7], "iao_charge": -0.22, "iao_charge_in_the_clean_stack": -0.17}], "new_bonds_angstrom": {"In23–O263": 2.28, "Ga24–O263": 1.95, "In39–O263": 2.34, "Ga40–O263": 1.96}, "broken_bonds_angstrom": {"As14–Ga24": 3.03, "Ga40–As48": 2.87}, "largest_move_of_a_host_atom_angstrom": {"within 5 Å": 0.67, "beyond": 0.13}, "included_correction_for_periodic_images_eV": 0.2, "near_atoms_angstrom": {"As32": [0.73], "Ga40": [-1.1, 0.94, 0.05], "O263": [-2.28, -0.19, -1.03], "Ga24": [-1.21, -1.37, -2.15], "In35": [2.27, -1.73, 0.37], "As47": [-2.15, -0.22, 2.0], "As48": [0.45, 2.65, 1.76], "In19": [2.27, 1.3, -2.49], "As46": [0.6, -3.13, 1.85], "As31": [-2.11, 2.85, -1.2], "Ga56": [-0.74, -1.67, 3.36], "In39": [-3.64, -1.56, 0.29], "In51": [2.1, 1.32, 3.26], "As29": [-2.23, -3.31, -1.05], "As43": [3.75, -0.21, 1.92], "In23": [-3.65, 1.05, -2.37], "In33": [2.1, 4.19, 0.44], "As15": [-2.25, -0.35, -4.13], "As14": [0.34, -3.11, -4.09], "Ga54": [-0.71, 4.16, 3.3], "In17": [2.1, -4.55, -2.75], "In3": [1.58, -1.29, -5.47], "Ga6": [-0.61, -4.68, -5.72]}}, "change of HSE06's formation energy in a cell of twice the area, eV": -0.01, "higher_forms_without_the_electronic_search": {"r²SCAN": [{"eV_higher": 0.21, "net_spin_moment_mu_B": 0, "new_bonds_angstrom": {"In19–O263": 2.36, "Ga22–O263": 1.94, "In33–O263": 2.29, "Ga40–O263": 1.96}, "broken_bonds_angstrom": {"As13–Ga22": 3.23, "Ga40–As47": 2.84}}, {"eV_higher": 0.85, "net_spin_moment_mu_B": 0, "new_bonds_angstrom": {"Ga22–O263": 1.84, "As31–O263": 1.78}, "broken_bonds_angstrom": {"Ga22–As31": 3.37}}, {"eV_higher": 0.94, "net_spin_moment_mu_B": 0, "new_bonds_angstrom": {"Ga8–O263": 1.83, "As16–O263": 1.83}, "broken_bonds_angstrom": {"Ga8–As16": 3.19}}, {"eV_higher": 1.26, "net_spin_moment_mu_B": 0, "new_bonds_angstrom": {"In5–O263": 2.34, "Ga22–O263": 1.82, "In23–O263": 2.17}, "broken_bonds_angstrom": {"Ga22–As31": 4.2}}]}}], "to_add_to_HSE06's_formation_energies_eV": {"with O from amorphous Al₂O₃ that is in equilibrium with the element Al": 5.0}, "charges_tried_and_not_held": {"HSE06": {"−1": "the charge or a change of bonds went elsewhere in the stack"}, "r²SCAN": {"−1": "a hole lay in the stack's own filled states, wholly or in part"}}, "agreement_of_the_functionals": {"formation_energies_of_one_sign": "4 of 4"}, "run_times": ["r²SCAN relaxation in our DFT code, 34 runs (262 to 263 atoms): 176 to 2,366 s each on 16 vCPUs (AMD EPYC, AMD EPYC 9755, Intel Xeon, Intel Xeon 6975P-C, Intel Xeon Platinum 8488C).", "search of the defect's forms with the learned potential PET-MAD, 2 runs (263 atoms): 505 to 528 s each on 16 vCPUs (AMD EPYC).", "r²SCAN single point with a search for lower states in our DFT code, 5 runs (262 to 263 atoms): 114 to 337 s each on 32 vCPUs (AMD EPYC, AMD EPYC 9755, Intel Xeon).", "r²SCAN rough single points on the proposed forms in our DFT code, 8 runs (263 atoms): 141 to 342 s each on 16 vCPUs (AMD EPYC, AMD EPYC 9755, Intel Xeon).", "relaxations with a learned potential, and not DFT, 8 runs (263 atoms): 4 to 13 s each on one shared H100.", "HSE06 relaxation in our DFT code, 5 runs (262 to 263 atoms): 298 to 1,078 s each on 32 vCPUs (AMD EPYC, Intel Xeon).", "HSE06 single point with a search for lower states in our DFT code (262 atoms): 55 s on one H200.", "HSE06 relaxation in our DFT code, 6 runs (263 to 525 atoms): 61 to 116 s each on one H100.", "HSE06 single point with a search for lower states in our DFT code, 5 runs (263 atoms): 55 to 68 s each on one H100.", "HISS single point with a search for lower states in our DFT code, 5 runs (262 to 263 atoms): 70 to 86 s each on one H100.", "TASK single point with a search for lower states in our DFT code, 4 runs (263 atoms): 16 to 19 s each on one H100.", "TASK single point with a search for lower states in our DFT code (262 atoms): 143 s on 32 vCPUs (AMD EPYC).", "r²SCAN relaxation in our DFT code (262 atoms): 17 s on one H100.", "HSE06 relaxation in our DFT code (524 atoms): 81 s on one H200."]}